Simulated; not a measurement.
{"subject": "Diffusion of one In adatom on Cu(100)", "series": ["Adatoms on Cu(100), in which the adatom changes", "In adatoms on metals' fcc (100) faces, in which the substrate's metal changes"], "substrate": "The cell has Cu₈₀ and one adatom, in 10.07 × 10.07 Å at 90°, and is 22.6 Å high. It was cut from the fcc crystal (a = 3.561 Å in r²SCAN+rVV10), with close-packed rows along x, and its lowest 32 atoms are held. The clean slab was relaxed in each semilocal method, also from one random shake, which found nothing lower by over 0.02 eV. No other reconstruction was tried, whatever the real face does.", "method": {"r²SCAN+rVV10": "Plane-wave PAW in the DFT code, with a cutoff of 450 eV (the middle of a smooth one), 3 × 3 k-points centred on Γ, Gaussian smearing of 0.15 eV extrapolated to zero, and a dipole correction. Sites and saddles were run without spin, unless a test of each found a lower magnetic state. Each site and saddle is converged to 0.03 eV/Å on DFT's own forces, and each saddle's DFT curvature along its path is negative or nearly zero, unless a doubt says otherwise. Forces had an SCF tolerance of 1e-6 eV an atom, which is looser than the default. Each energy had the default, and the program's search for lower electronic states.", "PBEsol": "Converged in the same way at its own lattice constant (+0.1%), with a cutoff of 420 eV. Its points began at r²SCAN+rVV10's, and it had no search of its own for other sites or paths.", "RPBE": "Converged in the same way at its own lattice constant (+3.2%), with a cutoff of 420 eV. Its points began at r²SCAN+rVV10's, and it had no search of its own for other sites or paths.", "search": "The learned potential PET-MAD-S v1.6.0, corrected to this case's 15 r²SCAN+rVV10 points, proposed the structures. From 5 unlike places it found 1 site and traced 1 path between sites, and 2 exchanges with one surface atom, of which DFT followed the lowest if it came within about 0.6 eV of the hops. Every energy here is DFT's, but which sites a saddle joins, and the stability of each point in other directions, rest on that corrected potential.", "left_out": "The energies have no zero-point or thermal part, and no spin–orbit coupling. The cell is neutral, and the surface has no defects but those named."}, "known_errors": ["Against 87 measured barriers on flat faces, mostly of metals, r²SCAN+rVV10's median error is 26% (0.08 eV), more often too high than too low, which misses our mark of 20%. Between cases that share an adatom or a substrate and differ by over 0.1 eV, it has the right order in 169 of 186 pairs, with a mean error of 47% of the mean difference. The measurements have errors too, and those of different laboratories sometimes differ severalfold. On the 67 that all three have, the median errors are 25% in r²SCAN+rVV10, 26% in PBEsol and 19% in RPBE.", "Against 26 measured adsorption energies of metal atoms, nearly all on metals, r²SCAN+rVV10's median error is 26% (0.53 eV; always guessing the measured median gives 15%), and it binds too strongly in 21. That misses our mark of 10%.", "A harder search from other starts, begun on another potential, was made for 24 random cases of this sort. It changed none of 31 barriers by over 0.03 eV, and 2 more had a value in only one of the searches. Rearranged structures are only met by chance, and it met one over 0.1 eV below the usual search's lowest in 1 of those cases. In one its lowest site was 1.6 eV (20%) higher.", "In 15 random cases on flat metals, two more layers with a finer k-mesh and more vacuum changed barriers by a mean of 0.01 eV (2% of their mean size) and at most 0.03 eV, and adsorption energies by a mean of 0.04 eV (1% or less of their mean size) and at most 0.14 eV. In 1 case the larger cell gave no barrier. In one more the two cells' lowest sites were unlike structures, 2.8 eV apart.", "In 11 random cases on flat metals, a wider cell changed barriers by a mean of 0.01 eV (3% of their mean size) and at most 0.07 eV, and adsorption energies by a mean of 0.04 eV (1% of their mean size) and at most 0.11 eV. In one more the two cells' lowest sites were unlike structures, 1.1 eV apart."], "meanings": "An adsorption energy is from the clean slab and the free atom, and is negative where the atom binds. A barrier for hopping is the highest saddle on the lowest route that was found from the adatom's lowest site to a copy of it, less that site's energy. A structure counts as rearranged, and not as a site, if an atom of the slab has left its place, or if the adatom lies over 2 Å below where it would touch the slab from above (by covalent radii). In an exchange the adatom takes a surface atom's place, and that atom becomes the adatom. Its barrier also counts from the lowest site.", "energies_eV": {"barrier for hopping, in the easiest direction": {"r²SCAN+rVV10": 0.276, "PBEsol": 0.279, "RPBE": 0.183}, "barrier for exchange with a surface atom": {"r²SCAN+rVV10": 0.905, "PBEsol": 0.912, "RPBE": 0.773}, "adsorption energy": {"r²SCAN+rVV10": -3.124, "PBEsol": -3.128, "RPBE": -2.289}}, "agreement_between_methods": ["The barrier for hopping spans 0.096 eV among these 3 methods, or 39% of their mean size.", "The adsorption energy spans 0.839 eV among these 3 methods, or 29% of their mean size.", "Of the easiest hop and exchange, the easiest hop is lower in r²SCAN+rVV10, PBEsol and RPBE.", "They agree on the sign of each energy that more than one of them gives."], "rates_per_second": {"about": "At 25, 100, 250 and 400 °C, for crossing one copy of that saddle from the site that its barrier counts from, by transition-state theory with no tunnelling or recrossing. Every method takes r²SCAN+rVV10's prefactors, which treat the adatom alone, on a held slab, as a quantum harmonic oscillator. The prefactors haven't been checked against measurements, and an error of 0.1 eV in a barrier changes a rate 49-fold at 25 °C and 5.6-fold at 400 °C.", "hopping, in the easiest direction": {"prefactor": "2.2e12, 2.2e12, 2.2e12, 2.2e12 (from vibrations of 1.9, 1.9 and 3.2 THz at the site, and 1.6 and 3.3 THz across the saddle)", "r²SCAN+rVV10": "4.7e7, 4.0e8, 4.7e9, 1.8e10", "PBEsol": "4.1e7, 3.7e8, 4.4e9, 1.8e10", "RPBE": "1.7e9, 7.3e9, 3.7e10, 9.2e10", "fastest_over_slowest": "42, 20, 8.4, 5.2"}, "exchange with a surface atom": {"prefactor": "2.2e12, 2.2e12, 2.2e12, 2.2e12 (assumed to be that for hopping in the easiest direction, so these rates may be tenfold off or more)", "r²SCAN+rVV10": "1.1e-3, 1.3e0, 4.1e3, 3.6e5", "PBEsol": "8.3e-4, 1.0e0, 3.5e3, 3.2e5", "RPBE": "1.9e-1, 7.8e1, 7.7e4, 3.5e6", "fastest_over_slowest": "2.2e2, 75, 22, 11"}}, "routes_in_r²SCAN+rVV10": {"barrier for hopping, in the easiest direction": "Routes of this height span the whole plane. On the corrected potential one of them has 1 move, of 2.5 Å, and advances by (0.0, 2.5) Å.", "barrier for exchange with a surface atom": "On the corrected potential the Cu atom that is pushed out ends 3.9 Å from where the adatom was."}, "sites_and_saddles_in_r²SCAN+rVV10": {"lowest site": {"place": "a fourfold hollow", "nearest_neighbours_A": "4 Cu at 2.66", "height_over_the_clean_slab's_outermost_atom_A": 1.97, "most_displaced_atom_of_the_slab": "Cu, by 0.03 Å", "adatom's_Bader_charge_e": 0.32, "adatom's_Hirshfeld_moment_muB": 0.0, "change_in_the_work_function_eV": -0.18, "atoms_around_the_adatom_A": "In 0.00 0.00 0.00; Cu 1.28 -1.28 -1.96; Cu -1.28 -1.28 -1.96; Cu 1.28 1.28 -1.96; Cu -1.28 1.28 -1.96; Cu 0.00 0.00 -3.72"}, "saddle of the hop": {"energy_over_the_lowest_site_eV": 0.276, "place": "a bridge", "nearest_neighbours_A": "2 Cu at 2.57", "height_over_the_clean_slab's_outermost_atom_A": 2.19, "most_displaced_atom_of_the_slab": "Cu, by 0.05 Å", "adatom's_Bader_charge_e": 0.36, "adatom's_Hirshfeld_moment_muB": 0.0, "change_in_the_work_function_eV": -0.28, "adatom's_rough_share_of_the_motion_along_the_path": 0.97, "atoms_around_the_adatom_A": "In 0.00 0.00 0.00; Cu 1.28 0.00 -2.23; Cu -1.29 0.00 -2.23; Cu 1.25 2.49 -2.17; Cu 1.25 -2.50 -2.17; Cu -1.26 2.49 -2.17; Cu -1.26 -2.50 -2.17; Cu 0.00 1.26 -3.94; Cu 0.00 -1.27 -3.94"}, "saddle of the exchange": {"energy_over_the_lowest_site_eV": 0.905, "nearest_neighbours_A": "1 Cu at 2.51, 2 Cu at 2.56, 1 Cu at 2.75", "height_over_the_clean_slab's_outermost_atom_A": 1.58, "most_displaced_atom_of_the_slab": "Cu, by 1.65 Å, with its neighbours 2 Cu at 2.30, 1 Cu at 2.47, 1 In at 2.51, 1 Cu at 2.71 Å", "adatom's_Bader_charge_e": 0.3, "adatom's_Hirshfeld_moment_muB": 0.0, "change_in_the_work_function_eV": -0.09, "adatom's_rough_share_of_the_motion_along_the_path": 0.24, "atoms_around_the_adatom_A": "In 0.00 0.00 0.00; Cu -1.74 -1.74 -0.51; Cu -0.93 1.76 -1.60; Cu 1.76 -0.93 -1.60; Cu 1.62 1.62 -1.53; Cu 0.37 0.37 -3.28; Cu -3.50 -0.73 -1.59; Cu -0.73 -3.50 -1.59; Cu -2.12 0.42 -3.29; Cu 0.42 -2.12 -3.29; Cu -3.40 1.72 -1.59; Cu 1.73 -3.41 -1.59"}, "end of the exchange": {"nearest_neighbours_A": "1 Cu at 2.54, 1 Cu at 2.58, 1 Cu at 2.59, 2 Cu at 2.72, 1 Cu at 2.78, 1 Cu at 2.86, 1 Cu at 2.87, 1 Cu at 3.02", "height_over_the_clean_slab's_outermost_atom_A": 0.56, "most_displaced_atom_of_the_slab": "Cu, by 2.70 Å, with its neighbours 1 Cu at 2.34, 2 Cu at 2.44, 1 In at 2.54 Å", "place": "in the place of the atom that it pushed out", "adatom's_Bader_charge_e": 0.36, "adatom's_Hirshfeld_moment_muB": 0.0, "change_in_the_work_function_eV": -0.14, "atoms_around_the_adatom_A": "In 0.00 0.00 0.00; Cu -1.60 -1.60 1.15; Cu 2.52 -0.13 -0.55; Cu -0.13 2.52 -0.55; Cu -0.16 -2.67 -0.50; Cu -2.67 -0.16 -0.50; Cu 1.13 1.14 -2.27; Cu 1.11 -1.37 -2.26; Cu -1.37 1.11 -2.26; Cu -1.38 -1.38 -2.31; Cu 2.39 2.39 -0.55; Cu 2.37 -2.64 -0.55; Cu -2.64 2.37 -0.55; Cu -2.71 -2.71 -0.57; Cu -0.12 -0.12 -4.07"}}, "clean_surface": {"work_function_eV": {"r²SCAN+rVV10": 4.6, "PBEsol": 4.63, "RPBE": 4.31}, "top_layer's_d_band_centre_from_the_Fermi_level_eV": {"r²SCAN+rVV10": {"Cu": -2.51}}}, "free_atom": {"moment_muB": {"r²SCAN+rVV10": 1.0, "PBEsol": 1.0, "RPBE": 1.0}}, "run_times": ["r²SCAN+rVV10 relaxation of a bulk metal in the DFT code (1 atoms): 8 s on 8 vCPUs (AMD EPYC).", "r²SCAN+rVV10 relaxation of a clean slab (80 atoms): 375 s on 16 vCPUs (AMD EPYC).", "search for sites and paths on the learned potential PET-MAD-S v1.6.0 (81 atoms): 138 s on 8 vCPUs (AMD EPYC).", "r²SCAN+rVV10 single points that steer the search in the DFT code, 4 runs (81 atoms): 48 to 159 s each on 16 vCPUs (AMD EPYC, AMD EPYC 9755, Intel Xeon, Intel Xeon 6975P-C).", "search for sites and paths on the learned potential PET-MAD-S v1.6.0, corrected to the DFT points so far, 4 runs (81 atoms): 191 to 444 s each on 8 vCPUs (AMD EPYC).", "r²SCAN+rVV10 points that settle a minimum, and its search for lower states, in the DFT code, 2 runs (81 atoms): 522 to 833 s each on 16 vCPUs (AMD EPYC, Intel Xeon).", "r²SCAN+rVV10 points that settle a saddle, and its search for lower states, in the DFT code, 2 runs (81 atoms): 569 to 1,722 s each on 16 vCPUs (AMD EPYC, Intel Xeon).", "r²SCAN+rVV10 single point of a clean slab, with the search for lower states, in the DFT code (80 atoms): 395 s on 16 vCPUs (AMD EPYC).", "r²SCAN+rVV10 states of a free atom in the DFT code (1 atoms): 169 s on 8 vCPUs (AMD EPYC).", "r²SCAN+rVV10 single points for the adatom's vibrations in the DFT code, 2 runs (81 atoms): 212 to 345 s each on 16 vCPUs (Intel Xeon, Intel Xeon 6975P-C).", "PBEsol relaxation of a bulk metal in the DFT code (1 atoms): 7 s on 8 vCPUs (AMD EPYC).", "PBEsol relaxation of a clean slab, 2 runs (80 atoms): 21 to 191 s each on 16 vCPUs (AMD EPYC).", "PBEsol single point of a clean slab, with the search for lower states, in the DFT code (80 atoms): 195 s on 16 vCPUs (AMD EPYC).", "PBEsol states of a free atom in the DFT code (1 atoms): 49 s on 8 vCPUs (AMD EPYC).", "PBEsol points that settle a minimum, and its search for lower states, in the DFT code (81 atoms): 394 s on 16 vCPUs (AMD EPYC).", "PBEsol points that settle a saddle, and its search for lower states, in the DFT code, 2 runs (81 atoms): 244 to 258 s each on 16 vCPUs (AMD EPYC, Intel Xeon).", "RPBE relaxation of a bulk metal in the DFT code (1 atoms): 6 s on 8 vCPUs (AMD EPYC).", "RPBE relaxation of a clean slab, 2 runs (80 atoms): 19 to 221 s each on 16 vCPUs (AMD EPYC).", "RPBE single point of a clean slab, with the search for lower states, in the DFT code (80 atoms): 235 s on 16 vCPUs (AMD EPYC).", "RPBE states of a free atom in the DFT code (1 atoms): 86 s on 8 vCPUs (AMD EPYC).", "RPBE points that settle a minimum, and its search for lower states, in the DFT code (81 atoms): 347 s on 16 vCPUs (AMD EPYC).", "RPBE points that settle a saddle, and its search for lower states, in the DFT code, 2 runs (81 atoms): 601 to 926 s each on 16 vCPUs (Intel Xeon)."]}